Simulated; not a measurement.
{"formula": "Li3PaSn2Se6", "space_group": "C2/m", "property": "band gap", "method": {"name": "HSE06, without phonons or spin–orbit coupling, but for the values that name the coupling", "program": "dft", "known_error": "In our three tests on gaps that end in an empty f level, HSE06 without spin–orbit coupling lay 0 to 1.1 eV above the measured optical gap."}, "notes": ["The change that spin–orbit coupling makes to the gap is from HSE06 made self-consistent with it.", "Coordinates of k are in the reciprocal axes of the conventional cell.", "The remaining notes are on the crystal's structure and ground state.", "Few compounds of Pa have been made, so a missing competing phase is likelier than usual."], "values": {"band_gap_eV": 1.52, "gap_type": "indirect", "valence_top_at": "zone-boundary point k = (0, 1, 0)", "conduction_bottom_at": "zone-boundary point k = (0, 1, 0.5)", "least_direct_gap_eV": 1.65, "least_direct_gap_at": "zone-boundary point k = (0, 1, 0)", "band_gap_with_spin_orbit_eV": 1.41, "least_direct_gap_with_spin_orbit_eV": 1.48}, "structure": {"cell": {"a": 7.262, "b": 12.641, "c": 6.809, "beta": 110.72}, "sites": [["Li", "2a", 0, 0, 0], ["Li", "4g", 0, 0.3394, 0], ["Pa", "2d", 0, 0.5, 0.5], ["Sn", "4h", 0, 0.1678, 0.5], ["Se", "4i", 0.2671, 0, 0.7474], ["Se", "8j", 0.2406, 0.3439, 0.7553]], "relaxed_in": "r²SCAN", "starting_structure": "a calculated one from the Alexandria database"}, "ground_state": {"method": "r²SCAN", "program": "dft", "energy_above_hull_meV_per_atom": 24, "band_gap_eV": 0.87, "band_gap_with_spin_orbit_eV": 0.71, "magnetic_order": "none"}, "run_times": {"this_property": ["HSE06 single point with band energies, 2 runs (12 atoms): 51 s (18 k-points, bands at 3 k-points) and 4.8 min (60 k-points, bands at 7 k-points) on 16 vCPUs (Intel Xeon).", "HSE06+SOC single point with band energies (12 atoms, 18 k-points, bands at 3 k-points): 6.5 min on 32 vCPUs (Intel Xeon).", "Together these used 5.0 vCPU-hours."]}}